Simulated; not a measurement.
{"formula": "NaCaAsO4", "space_group": "Pnma", "property": "large polarons", "method": {"name": "r²SCAN, by Fröhlich's model and Feynman's solution of it, from the band masses, the Born charges and the vibrations at Γ", "program": "dft", "known_error": "In our tests on six simple semiconductors and halides, the electrons' coupling lay within 20% of the value that follows from measurements in five (listed by Devreese, arXiv:cond-mat/0004497) and was half of it in CuCl (whose measured phonon we took from memory), and holes, edges of d or f bands and compounds of Pb, Bi or Po weren't tested."}, "notes": ["Spin–orbit coupling is left out. Where an edge is made of the levels of As, other than s levels, it can change that carrier's mass severalfold, and the other values change with the mass.", "Masses are in electron masses, at the polar phonons' energy from each band edge, and α is the Fröhlich coupling. The model leaves out short-range forces, which can trap a carrier whatever its α.", "Here k is in the reciprocal vectors of the cell that is given.", "The remaining notes are on the crystal's structure and ground state.", "The gap in r²SCAN is typically 20 to 30% too narrow, by our tests."], "caution": "Some of these results are doubtful; see the notes after them.", "values": {"electron_frohlich_coupling": 2.32, "electron_polaron_binding_meV": 144, "electron_polaron_mass_m_e": 0.78, "hole_frohlich_coupling": null, "hole_polaron_binding_meV": null, "hole_polaron_mass_m_e": null, "mean_longitudinal_polar_phonon_meV": 60}, "structure": {"cell": {"a": 11.475, "b": 6.64, "c": 5.22}, "sites": [["Na", "4a", 0, 0, 0], ["Ca", "4c", 0.2198, 0.25, 0.4934], ["As", "4c", 0.4028, 0.25, 0.9307], ["O", "4c", 0.0399, 0.25, 0.6868], ["O", "4c", 0.397, 0.25, 0.2522], ["O", "8d", 0.1673, 0.5503, 0.2943]], "relaxed_in": "r²SCAN", "starting_structure": "a measured one from the Crystallography Open Database"}, "ground_state": {"method": "r²SCAN", "program": "dft", "energy_above_hull_meV_per_atom": 0, "magnetic_order": "none"}, "notes_on_the_results": {"notes": ["ε∞ is 2.67 and ε₀ is 6.20, and 1/ε∞ − 1/ε₀, as a mean over directions, is 0.213. The longitudinal polar modes that screen most lie between 32 and 110 meV. One mean stands for them only roughly.", "Electrons, at Γ: the conductivity mass is 0.49, and α uses ⟨√m⟩² = 0.49. Summed over the polar modes, α is 2.32, and with a mean phonon of 60 meV the length √(ħ/2mω) is 11.3 Å. The polaron is bound by 144 meV, and its mass is 0.78.", "Holes, at Γ: the conductivity mass is 4.9, and α uses ⟨√m⟩² = 6.2. Summed over the polar modes, α is 8.21, and with a mean phonon of 60 meV the length √(ħ/2mω) is 3.2 Å. The polaron is bound by 604 meV, and its mass is 540. With the band's anisotropy, the coupling is taken to add to the polaron's mass as α = 9.99 would in a round band. By direction and band, the masses run from about 2.8 to 18 or more, so one mass stands for them only roughly. The polaron's binding and mass are unsure, since so strongly coupled a carrier may well trap itself and hop, which a large polaron's model doesn't describe. None of these numbers for the holes counts as a value, since in r²SCAN another valley at a point near k = (0, 0, 0.45), or a flat stretch of the band, lies within 0.05 eV of their edge, and the model leaves that out.", "The remaining notes are on the crystal's structure and ground state.", "Learned potentials relaxed some other structures of this formula and put them higher, and DFT didn't calculate them, so one may still be lower."]}, "run_times": {"this_property": ["r²SCAN DFPT Γ-point phonons, permittivity and Born charges with their ground state (28 atoms, 24 k-points, further k-points of its own for the field's response): 52 s on 16 vCPUs (AMD EPYC).", "r²SCAN single point with band energies, 4 runs (28 atoms, 24 k-points): from 11 s (bands at 20 k-points) to 13 s (bands at 36 k-points) on 16 vCPUs (AMD EPYC), summing to 50 s.", "Together these used 27 vCPU-minutes."]}}